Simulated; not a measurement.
{"material": "amorphous SiO₂/largely crystalline HfO₂ with an oxide layer of 50% Ta and 50% W, at 3.6×10¹⁴ cations/cm²", "family": "thinner and thicker dipole layers between amorphous silica and largely crystalline hafnia", "design": {"dopant": "W", "codopant": "Ta", "share": 50, "cations": 4}, "added_cations_1e14_per_cm2": {"Ta": 1.81, "W": 1.81}, "method": "Learned potentials made this structure. NEP89 quenched the two films, and PET-MAD relaxed them, and then, with every mass set to 25 u, melted the middle of the stack at 5000 K, held it at 3200 K for 4.5 ps, cooled it to 1400 K in 9 ps and then to 100 K, and relaxed it. r²SCAN at 500 eV (PAW, Γ point, dipole correction) then relaxed it for up to 12 steps, towards 0.12 eV/Å. Atoms tagged 0 stayed where the potentials put them, and those tagged 2 moved as one body. The undoped stacks' and crystalline oxides' values were calculated beforehand in the DFT code, with the same PAW files. A threshold shift is the vacuum step of a blank, which is the same stack with a layer of HfO₂, less this stack's. The blank's layer has as many cations as this one. What HSE06 adds to the blank is taken from a blank with eight. No cell was tested for whether bonds still join the silica to the hafnia.", "check_against_measurements": "At this dose the method failed its check. With La, Al and Y, mean shifts from the blank were 0.165 V off, where predicting no shift gives 0.166, though the three came out in the measured order. From the stack with no layer, which wasn't the check's zero, they were 0.05 V off. The measured values were interpolated or scaled from other doses, and the other elements and quantities are unchecked at this one. Measured with Ta alone, in other stacks: about +0.1 V from a cap of unknown dose (Sato et al., VLSI Symposium 2008). No measured shift was compared for W.", "limits": "There is no silicon channel, gate metal or fixed charge, and the layer was put at the interface by hand. The potentials have no explicit long-range electrostatics. PET-MAD's energies favour large dipoles more than r²SCAN's do, so it probably exaggerates differences between layers. The slab's free faces can set its gap. The melt's height is fixed by an assumed volume for each oxide, which the added thickness mostly repeats.", "note": "This is one small glass. Its step scatters from glass to glass by 0.6 to 1.2 V, depending on the layer, so only the mean of many is a prediction. A state's shares are as the DFT code divides it among the atoms, and another division would give other shares.", "zero_of_the_shifts": "The blank only adds HfO₂ to HfO₂, which should shift nothing, yet its vacuum step lies 0.21 ± 0.05 V from that of the stack with no layer, for an unknown cause. So the zero of these shifts is unsure by about that much, and those from the blank were mostly more negative than the measured ones. This layer's mean shift is negative from the blank and positive from the stack with no layer, so the calculation doesn't show which way it moves a threshold.", "threshold_shift_of_all_cells_V": {"mean": -0.165, "standard_error": 0.078, "cells": 126, "mean_from_the_stack_with_no_layer": 0.047}, "r2SCAN": {"vacuum_step_hafnia_less_silica_eV": 0.74, "slab_gap_eV": 2.397, "highest_filled_state_shares": {"O": 0.96, "Si": 0.0, "Hf": 0.04, "Ta": 0.0, "W": 0.0}, "lowest_empty_state_shares": {"O": 0.37, "Si": 0.0, "Hf": 0.06, "Ta": 0.0, "W": 0.57}, "threshold_shift_V": -1.501, "largest_force_left_eV_per_angstrom": 0.129, "dopants": {"Ta": {"effective_coordination_number": 5.38, "oxygen_bond_angstrom": 1.968, "share_of_its_oxygens_on_Si": 0.0, "share_of_its_oxygens_on_Hf": 1.0}, "W": {"effective_coordination_number": 5.32, "oxygen_bond_angstrom": 1.893, "share_of_its_oxygens_on_Si": 0.0, "share_of_its_oxygens_on_Hf": 1.0}}, "Si_O_Si_bridges": 48, "oxygens_on_one_Si": 0, "O_O_bonds": 0}, "structure_from_the_learned_potentials": {"cell_angstrom": [10.5, 10.5, 29.0], "elements": "O Si O O O Si Si Si Si O O Si O O Si O O Si O O O Si O O O O O Si Si Si O O O O O Si O Si O Si O O O Si Si O O O Si Si O O Si O Si O O O O O O Si O O Si O O O O O O Si Hf O O Hf O Hf O Hf O O Hf O Hf O O O O O Hf Hf Hf O O Hf O O O Hf O Hf O Hf O O O O Hf Hf Hf Hf O Hf O O O Hf O O O O O Hf O Hf O O O O Hf O O O O Hf O O O O O Hf O O O O O Ta O O O O W W O O Ta O O", "tags": "000101101000011110101101111000110100010111000001100111101000011001010111222211211122221111112221221122221111221112222112212122111112211121222211111111111111111", "positions_angstrom": [[9.705, 2.914, 5.528], [5.353, 4.503, 6.939], [2.316, 9.972, 6.053], [6.138, 3.726, 10.85], [0.91, 6.389, 7.869], [9.159, 6.248, 12.037], [5.23, 10.45, 11.943], [0.956, 6.766, 6.27], [1.59, 7.043, 11.932], [6.154, 0.969, 8.135], [7.594, 1.298, 5.966], [10.492, 2.656, 8.679], [0.578, 3.699, 7.583], [7.646, 8.637, 10.532], [4.956, 2.657, 11.124], [1.579, 7.198, 10.32], [2.18, 10.071, 10.447], [9.18, 1.547, 6.305], [5.262, 10.087, 10.35], [6.654, 5.392, 6.56], [1.071, 3.65, 11.931], [2.274, 9.899, 12.068], [1.204, 1.643, 9.057], [0.97, 0.16, 12.683], [8.086, 7.3, 12.733], [5.6, 1.536, 12.098], [9.106, 4.624, 12.276], [7.882, 5.614, 7.565], [3.874, 9.891, 6.59], [2.011, 6.292, 9.055], [0.112, 6.776, 12.455], [6.376, 6.296, 10.189], [5.508, 2.968, 6.422], [2.575, 5.713, 12.26], [10.183, 0.298, 5.955], [0.75, 9.684, 6.518], [4.953, 0.424, 5.887], [7.709, 7.192, 9.82], [9.308, 1.839, 7.904], [2.389, 4.333, 11.31], [10.14, 0.051, 10.419], [3.678, 3.473, 11.723], [0.666, 5.363, 5.446], [6.073, 1.426, 6.569], [3.725, 6.947, 6.752], [9.153, 5.271, 6.721], [5.13, 4.514, 8.56], [2.25, 4.814, 9.771], [9.98, 3.398, 11.622], [10.303, 4.247, 6.262], [4.221, 5.457, 6.295], [9.893, 3.356, 10.007], [0.978, 0.083, 9.478], [8.863, 9.901, 12.604], [6.314, 4.759, 9.639], [3.804, 10.355, 8.154], [9.567, 1.953, 12.221], [2.442, 7.147, 5.816], [4.506, 8.368, 6.515], [0.769, 9.697, 8.152], [0.193, 8.203, 6.053], [7.721, 8.818, 12.165], [6.296, 9.447, 12.633], [7.91, 7.113, 8.216], [4.909, 0.551, 9.104], [2.236, 8.353, 12.546], [7.689, 4.542, 8.786], [4.388, 1.938, 9.787], [3.37, 6.848, 8.348], [3.729, 10.379, 12.551], [9.009, 6.444, 10.442], [9.998, 0.399, 12.004], [0.956, 6.464, 23.115], [0.948, 2.462, 21.547], [0.956, 4.987, 21.731], [4.454, 1.21, 23.127], [9.432, 1.018, 19.245], [2.746, 10.433, 18.071], [2.706, 5.314, 23.547], [0.746, 2.276, 19.411], [4.632, 6.255, 14.831], [5.531, 1.324, 15.296], [6.204, 3.873, 22.021], [6.206, 0.062, 23.554], [0.953, 1.207, 23.127], [7.952, 10.241, 21.733], [6.001, 8.813, 19.931], [1.254, 3.681, 18.042], [2.735, 8.919, 19.831], [6.09, 7.278, 17.644], [4.506, 7.598, 19.339], [7.654, 0.719, 15.687], [7.955, 6.463, 23.118], [4.451, 7.711, 21.54], [0.954, 10.242, 21.726], [7.871, 2.462, 19.369], [2.703, 2.504, 23.501], [7.95, 2.463, 21.541], [2.727, 1.249, 19.574], [4.555, 2.376, 19.464], [6.207, 7.753, 23.495], [7.954, 1.212, 23.125], [4.455, 10.238, 21.738], [2.704, 3.872, 22.025], [9.669, 3.464, 19.951], [2.656, 6.374, 19.703], [6.992, 9.339, 15.377], [0.895, 0.892, 17.914], [6.204, 9.125, 22.023], [9.703, 9.128, 22.012], [3.041, 5.303, 14.474], [0.357, 6.178, 16.189], [4.331, 9.077, 17.93], [4.455, 6.458, 23.122], [2.698, 7.756, 23.492], [9.697, 2.508, 23.503], [7.95, 7.713, 21.532], [1.089, 7.76, 19.43], [5.946, 3.804, 16.227], [9.705, 5.318, 23.545], [4.454, 4.987, 21.732], [8.083, 2.52, 14.906], [9.705, 7.758, 23.482], [7.646, 7.895, 16.486], [4.451, 2.459, 21.542], [2.703, 9.124, 22.018], [1.138, 8.978, 17.759], [2.878, 3.799, 19.912], [6.179, 3.609, 19.828], [3.838, 3.33, 17.669], [5.336, 5.671, 16.608], [9.706, 0.064, 23.543], [6.205, 5.312, 23.546], [8.002, 9.249, 18.0], [8.276, 3.669, 17.739], [6.164, 10.145, 18.444], [2.7, 0.061, 23.546], [2.792, 5.412, 16.559], [7.954, 4.99, 21.73], [0.957, 7.712, 21.529], [6.201, 2.504, 23.496], [9.702, 3.875, 22.026], [6.217, 1.063, 19.826], [9.457, 0.053, 16.248], [4.46, 5.651, 18.466], [9.602, 7.614, 16.381], [3.468, 3.345, 14.882], [7.966, 4.042, 15.997], [9.978, 8.913, 19.735], [4.66, 1.051, 17.833], [2.905, 0.951, 16.13], [0.89, 6.129, 18.162], [4.203, 2.173, 16.11], [2.561, 4.954, 18.412], [7.279, 5.92, 15.829], [7.281, 1.232, 17.528], [9.915, 10.059, 18.019], [9.712, 4.748, 15.584], [1.489, 6.456, 14.619]]}, "structure_after_r2SCAN": {"cell_angstrom": [10.5, 10.5, 29.0], "elements": "O Si O O O Si Si Si Si O O Si O O Si O O Si O O O Si O O O O O Si Si Si O O O O O Si O Si O Si O O O Si Si O O O Si Si O O Si O Si O O O O O O Si O O Si O O O O O O Si Hf O O Hf O Hf O Hf O O Hf O Hf O O O O O Hf Hf Hf O O Hf O O O Hf O Hf O Hf O O O O Hf Hf Hf Hf O Hf O O O Hf O O O O O Hf O Hf O O O O Hf O O O O Hf O O O O O Hf O O O O O Ta O O O O W W O O Ta O O", "tags": "000101101000011110101101111000110100010111000001100111101000011001010111222211211122221111112221221122221111221112222112212122111112211121222211111111111111111", "positions_angstrom": [[9.705, 2.914, 5.528], [5.353, 4.503, 6.939], [2.316, 9.972, 6.053], [6.138, 3.729, 10.846], [0.91, 6.389, 7.869], [9.203, 6.25, 12.051], [5.26, 10.447, 11.939], [0.956, 6.766, 6.27], [1.648, 7.016, 11.982], [6.154, 0.969, 8.135], [7.594, 1.298, 5.966], [10.492, 2.656, 8.679], [0.578, 3.699, 7.583], [7.666, 8.636, 10.54], [4.969, 2.646, 11.122], [1.572, 7.156, 10.345], [2.213, 10.098, 10.419], [9.18, 1.547, 6.305], [5.278, 10.083, 10.341], [6.654, 5.392, 6.56], [1.086, 3.646, 11.888], [2.307, 9.914, 12.04], [1.204, 1.643, 9.057], [0.994, 0.157, 12.655], [8.127, 7.304, 12.732], [5.65, 1.529, 12.071], [9.128, 4.624, 12.268], [7.882, 5.614, 7.565], [3.874, 9.891, 6.59], [2.011, 6.292, 9.055], [0.158, 6.746, 12.494], [6.399, 6.295, 10.19], [5.508, 2.968, 6.422], [2.639, 5.689, 12.239], [10.183, 0.298, 5.955], [0.75, 9.684, 6.518], [4.953, 0.424, 5.887], [7.737, 7.192, 9.831], [9.308, 1.839, 7.904], [2.413, 4.332, 11.294], [10.151, 0.032, 10.405], [3.682, 3.441, 11.702], [0.666, 5.363, 5.446], [6.073, 1.426, 6.569], [3.725, 6.947, 6.752], [9.153, 5.271, 6.721], [5.13, 4.514, 8.56], [2.273, 4.802, 9.744], [9.996, 3.398, 11.614], [10.303, 4.247, 6.262], [4.221, 5.457, 6.295], [9.885, 3.364, 9.992], [0.99, 0.083, 9.477], [8.885, 9.905, 12.59], [6.316, 4.762, 9.643], [3.804, 10.355, 8.154], [9.585, 1.944, 12.186], [2.442, 7.147, 5.816], [4.506, 8.368, 6.515], [0.769, 9.697, 8.152], [0.193, 8.203, 6.053], [7.742, 8.816, 12.178], [6.308, 9.431, 12.633], [7.91, 7.113, 8.216], [4.909, 0.551, 9.104], [2.302, 8.37, 12.473], [7.689, 4.542, 8.786], [4.398, 1.936, 9.78], [3.37, 6.848, 8.348], [3.753, 10.419, 12.53], [9.041, 6.45, 10.451], [10.022, 0.393, 11.988], [1.425, 6.458, 23.084], [1.417, 2.456, 21.516], [1.425, 4.981, 21.7], [4.923, 1.204, 23.096], [9.842, 0.979, 19.108], [3.223, 10.414, 18.057], [3.175, 5.307, 23.516], [1.113, 2.117, 19.415], [4.892, 6.255, 14.848], [5.968, 1.442, 15.26], [6.672, 3.867, 21.99], [6.675, 0.056, 23.523], [1.421, 1.201, 23.096], [8.421, 10.234, 21.702], [6.434, 8.833, 19.896], [1.688, 3.572, 18.156], [3.223, 8.928, 19.792], [6.629, 7.25, 17.692], [4.955, 7.626, 19.283], [8.064, 0.858, 15.697], [8.424, 6.457, 23.087], [4.92, 7.704, 21.509], [1.423, 10.236, 21.695], [8.347, 2.48, 19.326], [3.172, 2.498, 23.47], [8.418, 2.457, 21.51], [3.164, 1.275, 19.527], [5.016, 2.421, 19.426], [6.676, 7.747, 23.464], [8.422, 1.205, 23.094], [4.924, 10.232, 21.707], [3.173, 3.865, 21.994], [10.12, 3.406, 19.932], [3.116, 6.34, 19.724], [7.393, 9.448, 15.433], [1.35, 0.742, 17.883], [6.673, 9.119, 21.992], [10.172, 9.122, 21.98], [3.273, 5.344, 14.522], [0.874, 6.452, 16.219], [4.826, 9.091, 17.875], [4.924, 6.452, 23.091], [3.167, 7.75, 23.461], [10.166, 2.501, 23.472], [8.419, 7.707, 21.502], [1.573, 7.735, 19.425], [6.549, 3.94, 16.172], [10.174, 5.312, 23.514], [4.922, 4.981, 21.701], [8.69, 2.632, 14.942], [10.174, 7.752, 23.451], [8.097, 8.015, 16.539], [4.92, 2.453, 21.511], [3.172, 9.118, 21.986], [1.722, 8.846, 17.669], [3.483, 3.884, 19.859], [6.635, 3.643, 19.745], [4.293, 3.405, 17.558], [5.908, 5.764, 16.469], [10.174, 0.057, 23.512], [6.673, 5.305, 23.515], [8.405, 9.364, 18.037], [8.82, 3.765, 17.72], [6.594, 10.215, 18.455], [3.168, 0.055, 23.515], [2.719, 5.264, 16.427], [8.423, 4.984, 21.699], [1.425, 7.706, 21.498], [6.67, 2.498, 23.465], [10.171, 3.869, 21.995], [6.655, 1.102, 19.832], [9.856, 0.116, 16.189], [4.631, 5.878, 18.032], [10.087, 7.904, 16.693], [3.904, 3.378, 14.807], [8.538, 4.173, 15.992], [10.481, 8.917, 19.66], [5.077, 1.09, 17.795], [3.312, 0.972, 16.068], [1.26, 6.075, 18.237], [4.574, 2.211, 16.06], [2.913, 4.931, 18.403], [7.83, 6.097, 15.723], [7.679, 1.349, 17.512], [10.395, 9.918, 17.875], [10.232, 5.046, 15.59], [1.864, 6.717, 14.526]]}, "run_times": ["melt and quench of 2 cells with the learned potential PET-MAD, 64 runs (159 atoms): 2,509 to 5,052 s each on 4 vCPUs (AMD EPYC, Intel Xeon).", "r²SCAN relaxation, 128 runs (159 atoms): 104 to 680 s each on 16 vCPUs (AMD EPYC, Intel Xeon).", "HSE06 single point, 4 runs (159 atoms): 399 to 726 s each on 16 vCPUs (AMD EPYC)."]}